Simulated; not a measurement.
{"formula": "Ba2SnBr", "space_group": "C2/m", "property": "relaxed structure and formation energy", "method": {"name": "r²SCAN+rVV10", "program": "dft"}, "notes": ["A learned potential took the relaxation's first steps, and DFT finished it. No distortion of lower symmetry was looked for, except any that an order of spins or orbitals brings, so the crystal may be unstable against one.", "The values with spin–orbit coupling rest on a further run, with no atom moved. All the others leave it out.", "The hull is built from a list of measured and predicted phases of these elements, in the same method. Most of those were relaxed by a learned potential and then loosely by DFT, which in a few left the potential's cell as it was.", "A label such as Ba1 counts that element's sites, in the structure's order.", "The formation energy is relative to bcc Ba, grey Sn and solid Br₂.", "Our list of phases has no other structure of this formula, so none was compared."], "caution": "Some of these results are doubtful; see the notes after them.", "structure": {"cell": {"a": 13.92, "b": 6.918, "c": 6.953, "beta": 109.44}, "sites": [["Ba", "4i", 0.1324, 0, 0.4528], ["Ba", "4i", 0.3673, 0, 0.0912], ["Sn", "4i", 0.0962, 0, 0.9421], ["Br", "4i", 0.3808, 0, 0.5898]], "relaxed_in": "r²SCAN+rVV10", "before_relaxation": {"source": "a calculated one from the Alexandria database", "space_group": "C2/m", "cell": {"a": 14.171, "b": 6.999, "c": 7.044, "beta": 109.22}, "sites": [["Ba", "4i", 0.1316, 0, 0.448], ["Ba", "4i", 0.3651, 0, 0.0933], ["Sn", "4i", 0.096, 0, 0.9395], ["Br", "4i", 0.3787, 0, 0.5895]]}}, "values": {"formation_energy_eV_per_atom": -1.41, "energy_above_hull_meV_per_atom": 70, "cohesive_energy_eV_per_atom": 3.76, "band_gap_eV": 0.0, "states_at_fermi_level_per_eV_per_atom": 0.08, "unenhanced_sommerfeld_coefficient_mJ_per_K2_per_mol_of_atoms": 0.18, "density_g_per_cm3": 4.98, "volume_Å3_per_atom": 39.46, "magnetic_order": "none", "formation_energy_with_spin_orbit_eV_per_atom": -1.411, "band_gap_with_spin_orbit_eV": 0.0, "states_at_fermi_level_with_spin_orbit_per_eV_per_atom": 0.08, "dimensions_of_bonding": 3, "is_polar": false, "nearest_neighbours_Å": {"Sn–Sn": 3.04, "Ba–Br": 3.27}, "neighbours": {"Ba1": "3 Br (1 at 3.27 and 2 at 3.47 Å) and 3 Sn (1 at 3.42, 1 at 3.44 and 1 at 3.60 Å)", "Ba2": "3 Br (1 at 3.41, 1 at 3.47 and 1 at 3.55 Å) and 3 Sn (2 at 3.51 and 1 at 3.57 Å)", "Sn": "1 Sn at 3.04 Å and 6 Ba at 3.42 to 3.60 Å", "Br": "6 Ba at 3.27 to 3.55 Å [BrBa₆ octahedron, angles 75 to 111°]"}, "shortest_distances_of_other_pairs_Å": {"Ba–Ba": 3.95}, "lowest_mixture_of_other_formulas": [{"formula": "Ba3Sn2", "space_group": "P4_32_12", "share_of_atoms": 0.625, "formation_energy_eV_per_atom": -0.834, "structure_is_from": "the Materials Project"}, {"formula": "BaBr2", "space_group": "Pnma", "share_of_atoms": 0.375, "formation_energy_eV_per_atom": -2.556, "structure_is_from": "the Materials Project"}], "energy_above_that_mixture_meV_per_atom": 70}, "notes_on_the_results": {"notes": ["The states at the Fermi level are averaged over about 0.1 eV. Its bands overlap so little that this average may be what gives it most of them, so they and the Sommerfeld coefficient are only rough.", "Through its 3 Br, each Ba shares edges with 2 Ba, and corners with 11 Ba (Ba–Br–Ba 84 to 174°). That count leaves out Sn.", "No moments survive from a start with parallel spins.", "Any gap is under 0.05 eV, as the valence and conduction bands touch or nearly do.", "With spin–orbit coupling it has no gap, as the valence and conduction bands touch. Without it there is none, as they overlap by at least 0.02 eV.", "Its bands, in r²SCAN+rVV10, touch or overlap only slightly, and that functional can close a real gap."], "on_the_method": {"known_error": "On compounds with a large volume per atom in our tests, it missed measured formation enthalpies by 0.06 eV per atom and volumes by 1.7% on average. Its competing phases and elements may have used any of our builds. Put on one zero, their energies agreed within 0.13 meV per atom in nine of ten, but about one magnetic run in fifty ended in another state."}}, "run_times": {"relaxation_and_ground_state": ["The learned potential PET-MAD, first guess at the structure, which DFT may not use (8 atoms): 12 s on 4 vCPUs (AMD EPYC).", "r²SCAN+rVV10 single point, 2 runs (8 atoms): 18 s (120 k-points, light settings) and 21 s (30 k-points, spin-polarised) on 4 vCPUs (Intel Xeon).", "r²SCAN+rVV10 single point (8 atoms, 120 k-points, spin-polarised, light settings): 10 s on 16 vCPUs (Intel Xeon).", "r²SCAN+rVV10 relaxation, 2 runs (8 atoms): 19 s (147 k-points, 7 steps) and 25 s (294 k-points, 4 steps) on 16 vCPUs (Intel Xeon).", "r²SCAN+rVV10 single point with band energies, 3 runs (8 atoms, 144 k-points): from 9 s (bands at 36 k-points) to 14 s (bands at 200 k-points) on 16 vCPUs (Intel Xeon), summing to 34 s.", "r²SCAN+rVV10 single point with density of states (8 atoms, 75 k-points, 600-point k-mesh for the density of states): 18 s on 16 vCPUs (Intel Xeon).", "r²SCAN+rVV10+SOC single point with density of states (8 atoms, 75 k-points, 600-point k-mesh for the density of states): 2.2 min on 16 vCPUs (Intel Xeon).", "r²SCAN+rVV10+SOC single point with band energies (8 atoms, 75 k-points, bands at 11 k-points): 17 s on 16 vCPUs (Intel Xeon).", "Together these used 71 vCPU-minutes."]}}